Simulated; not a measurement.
{"formula": "CaPuCl6", "space_group": "R-3", "property": "effective masses", "method": {"name": "r²SCAN+rVV10 without spin–orbit coupling or phonons, as the bare bands' conductivity masses, averaged over each edge's carriers at 300 K", "program": "The DFT code and BoltzTraP2 26.3.1"}, "notes": ["A carrier's mass is the harmonic mean over directions.", "The distance to the next band is the least at one k-point, among the states within 0.1 eV of the edge.", "A density-of-states mass is that of one band with both spins which would hold as many carriers.", "The moments are held in their order, which a real crystal may have lost at 300 K. Another order, even of nearly the same energy, can halve or double a heavy mass.", "Values are capped at 50 mₑ. A heavier mass is only rough, and the interpolation's noise can make it far too light.", "In reality an actinide's 5f bands are much changed by spin–orbit coupling and by correlation, which are left out, so the figures for any edge that is made of them are only a rough guide.", "Coordinates of k are in the reciprocal axes of the conventional cell.", "The remaining notes are on the crystal's structure and ground state.", "A partly filled 5f shell has several states in r²SCAN, and a calculation can end in one that is up to 0.1 eV per atom above the lowest, with another gap and another ranking of the magnetic orders.", "r²SCAN puts the filled 5f levels of plutonium too high and the empty ones too low, so the real gap may be much wider than r²SCAN's, as it was by 1.5 to 2 eV in our tests of three dioxides.", "r²SCAN+rVV10 can choose the wrong magnetic order, or give one to a crystal that really has none."], "caution": "Some of these results are doubtful; see the notes after them.", "values": {"electron_mass_mₑ": 36, "electron_masses_by_direction_mₑ": {"in the ab plane": "over 50", "along c": 18}, "electron_density_of_states_mass_mₑ": 11, "effective_density_of_conduction_states_at_300_K_per_cm3": 8.9e+20, "conduction_bottom_at": "zone-boundary point k = (0, 0, 1.5)", "distance_to_the_next_conduction_band_of_its_spin_eV": 0.31, "distance_to_the_conduction_bottom_of_the_other_spin_eV": 1.05, "hole_mass_mₑ": 3.6, "hole_masses_by_direction_mₑ": {"in the ab plane": 7.4, "along c": 1.7}, "hole_density_of_states_mass_mₑ": 2.4, "effective_density_of_valence_states_at_300_K_per_cm3": 9.1e+19, "valence_top_at": "Γ", "distance_to_the_next_valence_band_of_its_spin_eV": 0.15, "distance_to_the_valence_top_of_the_other_spin_eV": 0.7}, "structure": {"cell": {"a": 6.439, "c": 18.705}, "sites": [["Ca", "3a", 0, 0, 0], ["Pu", "3b", 0, 0, 0.5], ["Cl", "18f", -0.0134, 0.3182, 0.5827]], "relaxed_in": "r²SCAN+rVV10", "starting_structure": "a calculated one from the Alexandria database"}, "ground_state": {"method": "r²SCAN+rVV10", "program": "dft", "energy_above_hull_meV_per_atom": 26, "magnetic_order": "ferromagnetic", "kind_of_order_is_decided_in_this_method": false}, "notes_on_the_results": {"notes": ["Electrons, whose edge lies at the zone-boundary point k = (0, 0, 1.5): 71 mₑ in the ab plane and 18.3 along c, with a harmonic mean of 36.1. Their density-of-states mass, that of one band with both spins which would hold as many carriers as all their valleys do, is 10.8 mₑ. At the edge's own wavevector, the next band of its spin lies 0.39 eV higher. Among the states within 0.1 eV of the edge, that vertical distance falls to about 0.31 eV. The other spin's edge lies about 1.05 eV higher.", "The gap of these bands, 1.10 eV, is well under HSE06's, 2.70, so their edges may be other states than the real ones, or have other shapes.", "The remaining notes are on the crystal's structure and ground state.", "The ground state's moments on plutonium are the spins alone, without the orbital moments that spin–orbit coupling brings. The real moments on plutonium, and their order, may be quite different, or they may vanish.", "The magnetic order is undecided, since the lowest states are too close to rank with confidence.", "The gap depends on the order: in r²SCAN+rVV10 and on the same k-points, another state, with opposed spins and no net moment, has a gap that is 0.09 eV wider."], "on_the_method": {"known_error": "We have no test on magnets or on bands as narrow as its electrons' and holes', whose masses depend strongly on the functional, and whose real carriers often hop as small polarons."}}, "run_times": {"this_property": ["r²SCAN+rVV10 single point with band energies, 5 runs (8 atoms, 200 k-points, spin-polarised): from 32 s (bands at 43 k-points) to 62 s (bands at 320 k-points) on 16 vCPUs (Intel Xeon), summing to 3.9 min.", "BoltzTraP2, band interpolation and Boltzmann transport (8 atoms, 6 bands, 298 irreducible k-points): 5 s on 4 vCPUs (AMD EPYC).", "Together these used 62 vCPU-minutes."]}}